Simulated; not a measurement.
{"formula": "Ba2Si", "space_group": "Pnma", "property": "relaxed structure and formation energy", "method": {"name": "r²SCAN", "program": "dft", "known_error": "On alloys and other crystals with few anions or none in our tests, it missed measured formation enthalpies by 0.05 eV per atom and volumes by 1.5% on average."}, "notes": ["A learned potential took the relaxation's first steps, and DFT finished it. No distortion of lower symmetry was looked for, except any that an order of spins or orbitals brings, so the crystal may be unstable against one.", "The hull is built from a list of measured and predicted phases of these elements, in the same method. Most of those were relaxed by a learned potential and then loosely by DFT, which in a few left the potential's cell as it was.", "A label such as Ba1 counts that element's sites, in the structure's order.", "The formation energy is relative to bcc Ba and diamond Si."], "caution": "Some of these results are doubtful; see the notes after them.", "structure": {"cell": {"a": 8.465, "b": 5.411, "c": 10.12}, "sites": [["Ba", "4c", 0.0189, 0.25, 0.1715], ["Ba", "4c", 0.1464, 0.25, 0.5835], ["Si", "4c", 0.2492, 0.25, 0.9003]], "relaxed_in": "r²SCAN", "before_relaxation": {"source": "a calculated one from the Materials Project", "space_group": "Pnma", "cell": {"a": 8.529, "b": 5.425, "c": 10.164}, "sites": [["Ba", "4c", 0.0209, 0.25, 0.1707], ["Ba", "4c", 0.1457, 0.25, 0.5825], ["Si", "4c", 0.2491, 0.25, 0.8991]]}}, "values": {"formation_energy_eV_per_atom": -0.449, "energy_above_hull_meV_per_atom": 0, "cohesive_energy_eV_per_atom": 3.36, "band_gap_eV": 0.16, "gap_is_direct": true, "least_direct_gap_eV": 0.16, "density_g_per_cm3": 4.34, "volume_Å3_per_atom": 38.63, "magnetic_order": "none", "dimensions_of_bonding": 3, "is_polar": false, "nearest_neighbours_Å": {"Ba–Si": 3.32}, "neighbours": {"Ba1": "5 Si (1 at 3.37, 2 at 3.60 and 2 at 4.07 Å) and 10 Ba at 3.93 to 4.52 Å", "Ba2": "4 Si (1 at 3.32, 1 at 3.37 and 2 at 3.40 Å) and 8 Ba at 3.93 to 4.31 Å", "Si": "9 Ba (7 at 3.32 to 3.60 and 2 at 4.07 Å)"}, "lowest_mixture_of_other_formulas": [{"formula": "Ba5Si3", "space_group": "P4/ncc", "share_of_atoms": 0.889, "formation_energy_eV_per_atom": -0.457, "structure_is_from": "the Materials Project"}, {"formula": "Ba", "share_of_atoms": 0.111}], "energy_above_that_mixture_meV_per_atom": -42}, "measured": ["The measured enthalpy of formation is −0.371 ± 0.073 eV per atom, by Knudsen effusion, taken here to be of the form with space group Pnma (Balducci et al., Intermetallics, 2008). A value from equilibria is for the temperatures at which they were measured, unless it has been carried over to 298 K.", "A measured enthalpy of formation is usually for about 298 K, and from the elements in their standard states. It includes zero-point motion and the heat that the compound and its elements take up from 0 K, which a calculated formation energy leaves out.", "Measured: formation enthalpy -107 kJ/mol (powder, Knudsen effusion vapour pressures).", "Measured: formation enthalpy -107 kJ/mol, or -0.371 eV/atom (powder, Knudsen effusion vapour pressures)."], "notes_on_the_results": {"notes": ["With a gap as narrow as this crystal's, r²SCAN can put the wrong valley lowest, as it does in Ge.", "Another structure of this formula, one built by analogy with a form of Ca₂Si, in space group Fm-3m, lies 33 meV per atom above the crystal.", "The relaxed crystal is itself among the listed phases, one from the Materials Project, and the Materials Project or the COD lists a sample in its space group.", "No moments survive from a start with parallel spins.", "The band gap is direct, at Γ.", "In r²SCAN, a gap as narrow as this crystal's is often half the real one, or less."]}, "run_times": {"relaxation_and_ground_state": ["r²SCAN single point, 3 runs (12 atoms): from 12 s (45 k-points, light settings) to 48 s (24 k-points, spin-polarised) on 4 vCPUs (AMD EPYC), summing to 95 s.", "r²SCAN relaxation, 2 runs (12 atoms): 6 s (90 k-points, 2 steps) and 16 s (54 k-points, 8 steps) on 16 vCPUs (AMD EPYC).", "r²SCAN single point with band energies (12 atoms, 54 k-points, bands at 84 k-points): 15 s on 16 vCPUs (Intel Xeon).", "r²SCAN single point with band energies (12 atoms, 54 k-points, bands at 4 k-points): 18 s on 4 vCPUs (Intel Xeon).", "Together these used 17 vCPU-minutes."]}}